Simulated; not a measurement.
{"formula": "LiPaTiS4", "space_group": "Imma", "property": "relaxed structure and formation energy", "method": {"name": "r²SCAN", "program": "dft", "known_error": "On compounds of Pa to Cm in our tests, with or without rVV10, it missed over 50 measured formation enthalpies by 0.07 to 0.08 eV per atom and 147 volumes by 2.2% on average. Its competing phases and elements may have used any of our builds. Put on one zero, their energies agreed within 0.13 meV per atom in nine of ten, but about one magnetic run in fifty ended in another state."}, "notes": ["A learned potential took the relaxation's first steps, and DFT finished it. No distortion of lower symmetry was looked for, except any that an order of spins or orbitals brings, so the crystal may be unstable against one.", "The values with spin–orbit coupling rest on a further run, with no atom moved and the spins started along c. All the others leave it out. With Pa to Cm we haven't tested the coupling's effect on the formation energy against measurement, and it can differ much between functionals and between programs.", "The hull is built from a list of measured and predicted phases of these elements, in the same method. Most of those were relaxed by a learned potential and then loosely by DFT, which in a few left the potential's cell as it was.", "In our tests the cohesive energies of 22 transition metals missed by 0.4 eV per atom on average, and a compound carries its elements' errors in proportion.", "In our tests the cohesive energies of Th to Cm missed by up to 1 eV per atom.", "The states at the Fermi level are averaged over about 0.1 eV.", "A label such as S1 counts that element's sites, in the structure's order.", "Our list of phases has no other structure of this formula, so none was compared.", "Few compounds of Pa have been made, so a missing competing phase is likelier than usual.", "A partly filled 5f shell has several states in r²SCAN, and a calculation can end in one that is up to 0.1 eV per atom above the lowest, with another gap and another ranking of the magnetic orders.", "The moments on protactinium are the spins alone, without the orbital moment, which opposes the spin and is usually as large or larger. The real moments on protactinium, and their order, may be quite different, or they may vanish.", "Protactinium has no stable isotope, so this crystal is radioactive.", "r²SCAN puts the filled 5f levels of protactinium too high and the empty ones too low, which can close a gap, and then makes its magnetic order unreliable.", "Without a U, r²SCAN can turn an insulating sulfide or selenide with moments into a metal, as r²SCAN did GaV₄S₈ in our tests, though most such metals had no gap in HSE06 either.", "r²SCAN can give a metal moments that are too large, or that the real one lacks, and can choose the wrong order."], "structure": {"cell": {"a": 7.276, "b": 8.09, "c": 10.363}, "sites": [["Li", "4e", 0, 0.25, 0.647], ["Pa", "4a", 0, 0, 0], ["Ti", "4c", 0.25, 0.25, 0.25], ["S", "8h", 0, 0.0326, 0.2552], ["S", "8i", 0.2441, 0.25, 0.0042]], "relaxed_in": "r²SCAN", "before_relaxation": {"source": "a calculated one from the Alexandria database", "space_group": "Imma", "cell": {"a": 7.22, "b": 8.115, "c": 10.411}, "sites": [["Li", "4e", 0, 0.25, 0.648], ["Pa", "4a", 0, 0, 0], ["Ti", "4c", 0.25, 0.25, 0.25], ["S", "8h", 0, 0.032, 0.2548], ["S", "8i", 0.2457, 0.25, 0.0073]]}}, "values": {"formation_energy_eV_per_atom": -1.719, "energy_above_hull_meV_per_atom": 41, "cohesive_energy_eV_per_atom": 5.21, "band_gap_eV": 0.0, "states_at_fermi_level_per_eV_per_atom": 0.38, "unenhanced_sommerfeld_coefficient_mJ_per_K2_per_mol_of_atoms": 0.89, "density_g_per_cm3": 4.51, "volume_Å3_per_atom": 21.79, "magnetic_order": "ferromagnetic", "kind_of_order_is_decided_in_this_method": true, "net_moment_μB_per_formula_unit": 2.0, "formation_energy_with_spin_orbit_eV_per_atom": -1.726, "band_gap_with_spin_orbit_eV": 0.0, "states_at_fermi_level_with_spin_orbit_per_eV_per_atom": 0.42, "dimensions_of_bonding": 3, "is_polar": false, "nearest_neighbours_Å": {"Li–S": 2.43, "Ti–S": 2.53, "Pa–S": 2.66}, "neighbours": {"Li": "4 S (2 at 2.43 and 2 at 2.50 Å) [LiS₄, with angles of 100, 105 and 132°]", "Pa": "6 S (2 at 2.66 and 4 at 2.69 Å) [PaS₆ octahedron, angles 83 to 97°]", "Ti": "6 S (4 at 2.53 and 2 at 2.55 Å) [TiS₆ octahedron]", "S1": "1 Li at 2.50 Å, 2 Ti at 2.53 Å and 1 Pa at 2.66 Å", "S2": "1 Li at 2.43 Å, 1 Ti at 2.55 Å and 2 Pa at 2.69 Å"}, "shortest_distances_of_other_pairs_Å": {"Ti–Ti": 3.64, "Pa–Ti": 3.76}, "lowest_mixture_of_other_formulas": [{"formula": "LiTiS2", "space_group": "P-3m1", "share_of_atoms": 0.536, "formation_energy_eV_per_atom": -1.633, "structure_is_from": "the Materials Project"}, {"formula": "LiPa8S17", "space_group": "C2/m", "share_of_atoms": 0.232, "formation_energy_eV_per_atom": -1.899, "structure_is_by_analogy": true}, {"formula": "Pa8TiS17", "space_group": "C2/m", "share_of_atoms": 0.232, "formation_energy_eV_per_atom": -1.912, "structure_is_by_analogy": true}], "energy_above_that_mixture_meV_per_atom": 41}, "notes_on_the_results": {"notes": ["Through its 4 S, Li shares corners with 6 Pa and 6 Ti. Through its 6 S, Pa shares edges with 2 Pa and 4 Ti, and corners with 6 Li. Through its 6 S, Ti shares edges with 4 Pa and 2 Ti, and corners with 6 Li.", "The formation energy is relative to bcc Li, tetragonal Pa, ω-Ti (lower in r²SCAN than its usual form) and orthorhombic S₈."]}, "run_times": {"relaxation_and_ground_state": ["The learned potential PET-MAD, first guess at the structure, which DFT may not use (14 atoms): 11 s on 4 vCPUs (AMD EPYC).", "r²SCAN single point, 2 runs (14 atoms): 23 s (5×5×5 k-mesh, light settings) and 26 s (45 k-points, spin-polarised) on 4 vCPUs (Intel Xeon).", "r²SCAN single point, 13 runs (spin-polarised): from 4 s (14 atoms, 128 k-points, light settings) to 54 s (14 atoms, 320 k-points) on 16 vCPUs, summing to 4.1 min.", "r²SCAN relaxation, 2 runs (14 atoms, 5×5×5 k-mesh, spin-polarised): 17 s (5 steps) and 42 s (6 steps) on 16 vCPUs.", "r²SCAN single point with band energies, 2 runs (14 atoms, 288 k-points, spin-polarised): 18 s (bands at 4 k-points) and 46 s (bands at 153 k-points) on 16 vCPUs (Intel Xeon).", "r²SCAN single point with density of states (14 atoms, 4×4×4 k-mesh, 8×8×8 k-mesh for the density of states, spin-polarised): 40 s on 16 vCPUs (Intel Xeon).", "r²SCAN+SOC single point with density of states (14 atoms, 4×4×4 k-mesh, 8×8×8 k-mesh for the density of states): 29 s on 16 vCPUs (AMD EPYC).", "Together these used 2.0 vCPU-hours."]}}